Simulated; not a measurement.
{"formula": "C20H16N6O8S2", "space_group": "P-1", "property": "refractive index and optical absorption", "method": {"name": "r²SCAN+rVV10 by independent particles, moved to HSE06's gap, without excitons, local fields, phonons or spin–orbit coupling", "program": "dft", "known_error": "In our tests on three crystals of molecules or rare-gas atoms the refractive index was 6 to 9% too high, partly because their relaxed cells are denser than the measured ones."}, "notes": ["Local fields, which are strong in a molecule or a molecular ion, would lower the index most along its bonds, and can halve the birefringence, though they hardly changed a carbonate's.", "The onsets rest on HSE06's gap, which is too narrow in such crystals, and leave out excitons, which lower a real edge and so take back much of that error, or reverse it. In our two tests, that gap lay 0.3 and 0.4 eV above the measured edge of absorption."], "caution": "Some of these results are doubtful; see the notes after them.", "structure": {"cell": {"a": 6.44, "b": 7.251, "c": 12.274, "alpha": 74.91, "beta": 89.64, "gamma": 67.19}, "sites": [["C", "2i", 0.0011, 0.2223, 0.1979], ["C", "2i", 0.0374, 0.7287, 0.6077], ["C", "2i", 0.1184, 0.777, 0.6964], ["C", "2i", 0.1457, 0.7322, 0.5098], ["C", "2i", 0.3104, 0.8223, 0.6862], ["C", "2i", 0.3106, 0.239, 0.9238], ["C", "2i", 0.3411, 0.771, 0.4994], ["C", "2i", 0.4224, 0.8157, 0.5893], ["C", "2i", 0.413, 0.603, 0.1266], ["C", "2i", 0.4845, 0.437, 0.9666], ["H", "2i", 0.0833, 0.1425, 1.0079], ["H", "2i", 0.1064, 0.3133, 0.3833], ["H", "2i", 0.1597, 0.0556, 0.886], ["H", "2i", 0.2505, 0.3353, 0.0714], ["H", "2i", 0.2897, 0.5499, 0.1678], ["H", "2i", 0.374, 0.8603, 0.7552], ["H", "2i", 0.4237, 0.7696, 0.4224], ["H", "2i", 0.4286, 0.1496, 0.4173], ["O", "2i", 0.0535, 0.8549, 0.8721], ["O", "2i", 0.1448, 0.2987, 0.5823], ["O", "2i", 0.147, 0.3004, 0.1872], ["O", "2i", 0.154, 0.6808, 0.3316], ["N", "2i", 0.0459, 0.7012, 0.4136], ["N", "2i", 0.1744, 0.1405, 0.9376], ["N", "2i", 0.3315, 0.3449, 0.9948], ["S", "2i", 0.4873, 0.2476, 0.8173]], "relaxed_in": "r²SCAN+rVV10", "starting_structure": "a measured one from the Crystallography Open Database"}, "values": {"refractive_index_at_long_wavelengths": 1.9, "electronic_permittivity": 3.61, "refractive_index_at_589_nm": 2.03, "refractive_index_at_589_nm_by_polarisation": {"at 45° from b": 1.6, "at 18° from a": 2.08, "at 12° from c": 2.35}, "birefringence_at_long_wavelengths": 0.556, "birefringence_at_589_nm": 0.747, "abbe_number": null, "onset_of_direct_absorption_at_1_per_μm_eV": 2.25, "onset_above_band_gap_eV": 0.01, "onset_of_direct_absorption_at_10_per_μm_eV": 3.84, "direct_absorption_at_589_nm_per_μm": 0, "efficiency_of_an_ideal_solar_cell_0.5_μm_thick_by_direct_absorption_percent": 12.4}, "ground_state": {"method": "r²SCAN+rVV10", "program": "dft", "energy_above_hull_meV_per_atom": 316, "magnetic_order": "none"}, "notes_on_the_results": {"notes": ["Every transition is moved up by 0.79 eV, which makes the least direct gap 2.25 eV, as in HSE06. That is also its band gap.", "The transition across r²SCAN+rVV10's least direct gap, at Γ, is weak: its Kane energy 2|p|²/m is 0.06 eV, as a mean over polarisations. No transition at that point up to 3.0 eV higher has a mean Kane energy of 1 eV.", "Some polarisation reaches 1 per μm at 2.25 eV, but from 2.79 to 3.12 eV none does, and only at 3.83 eV do they all. The first polarisation lies at 18° from c and the last at 37° from b, 68° apart. In between, the strongest absorption falls back to 0.00 per μm, at 2.90 eV.", "Up to 9 eV, the mean ε₂, smoothed by 0.1 eV, has 5 peaks, of which the lowest in energy and the most prominent are 0.68 at 2.5 eV, 4.2 at 4.1 eV, 5.3 at 5.5 eV and 2.8 at 6.6 eV.", "The mean index doesn't rise from 656 nm to 486, where it is 1.99 and 1.92, so it has no Abbe number.", "Sunlight (AM1.5G) offers 9.8 mA/cm² above the band gap of 2.25 eV, of which a film 500 nm thick on a mirror, with no reflection at its front, absorbs 7.0. With only the radiative loss of a perfect absorber with that gap, a film's efficiency would be 12.4%.", "A weaker band lies below the main absorption, and the onset at 1 per μm may be either's.", "The remaining notes are on the crystal's structure and ground state.", "Its volume ends 7% smaller than in the measured structure from which it began. The calculation leaves out thermal and zero-point expansion.", "In our tests on crystals of molecules, so narrow a gap in r²SCAN+rVV10 was typically 25 to 40% narrower than HSE06's, which may itself be too narrow."]}, "run_times": {"this_property": ["HSE06 single point with band energies (52 atoms, 30 k-points, bands at 7 k-points): 37 s on 32 vCPUs (AMD EPYC).", "r²SCAN+rVV10 single point with independent-particle optics (52 atoms, 40 k-points, 20-point k-mesh for the optics, 217 bands, k·p interpolation between the k-points): 35 s on 16 vCPUs (AMD EPYC).", "r²SCAN+rVV10 single point with independent-particle optics (52 atoms, 40 k-points, 1 k-point for the optics, 62 empty bands): 25 s on 16 vCPUs (AMD EPYC).", "Together these used 36 vCPU-minutes."]}}